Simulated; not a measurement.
{"formula": "AuVO4", "space_group": "Cc", "property": "electric field gradients and quadrupole couplings", "method": {"name": "r²SCAN+rVV10", "program": "dft", "known_error": "These runs use's own PAW data, which differ from the ground state's."}, "notes": ["The gradients are for atoms at rest. Vzz is the tensor's principal value of largest size. A coupling is the size of eQVzz/h, for the isotope's tabulated quadrupole moment Q (Stone, IAEA, INDC(NDS)-0833, 2021). A site's number counts its element's sites in the structure's order.", "Spin–orbit coupling is left out, which can move the gradients at and beside Au. In our tests it moved some heavy elements' by next to nothing, and Bi's in Bi₂Se₃ by over half.", "The remaining notes are on the crystal's structure and ground state.", "In our tests on compounds of Rh, Ir, Pd, Pt or Au with oxygen or a halogen, the gap in r²SCAN+rVV10 was typically 30 to 50% narrower than HSE06's, which may itself be too wide.", "With spin–orbit coupling a gap in r²SCAN+rVV10 is usually too narrow, so it needn't be nearer the real one than the gap without."], "structure": {"cell": {"a": 5.726, "b": 10.612, "c": 6.182, "beta": 106.97}, "sites": [["Au", "4a", 0, 0.1321, 0], ["V", "4a", 0.0937, 0.3377, 0.6253], ["O", "4a", 0.1041, 0.1894, 0.7401], ["O", "4a", 0.147, 0.3222, 0.3639], ["O", "4a", 0.3435, 0.0819, 0.1454], ["O", "4a", 0.3622, 0.4174, 0.7546]], "relaxed_in": "r²SCAN+rVV10", "starting_structure": "a calculated one from the Alexandria database"}, "values": {"sites": {"Au": {"Vzz_1e21_V_per_m2": -9.87, "asymmetry": 0.77, "Vzz_axis": "at 78° to its shortest bond (to O)", "isotope": "197Au", "quadrupole_coupling_size_MHz": 131, "highest_NQR_line_MHz": 71.4}, "V": {"Vzz_1e21_V_per_m2": 6.17, "asymmetry": 0.42, "isotope": "51V", "quadrupole_coupling_size_MHz": 7.76, "highest_NQR_line_MHz": 1.63}, "O1": {"Vzz_1e21_V_per_m2": 10.3, "asymmetry": 0.23, "isotope": "17O", "quadrupole_coupling_size_MHz": 6.36, "highest_NQR_line_MHz": 1.89}, "O2": {"Vzz_1e21_V_per_m2": 12.3, "asymmetry": 0.32, "isotope": "17O", "quadrupole_coupling_size_MHz": 7.6, "highest_NQR_line_MHz": 2.24}, "O3": {"Vzz_1e21_V_per_m2": 9.49, "asymmetry": 0.19, "isotope": "17O", "quadrupole_coupling_size_MHz": 5.88, "highest_NQR_line_MHz": 1.75}, "O4": {"Vzz_1e21_V_per_m2": 11.4, "asymmetry": 0.49, "isotope": "17O", "quadrupole_coupling_size_MHz": 7.05, "highest_NQR_line_MHz": 2.03}}}, "ground_state": {"method": "r²SCAN+rVV10", "program": "dft", "energy_above_hull_meV_per_atom": 137, "magnetic_order": "none"}, "notes_on_the_results": {"notes": ["By Löwdin's projections in the DFT code, Au's d orbitals hold 8.96 electrons, and dxy + dx²−y² − (dxz + dyz)/2 − dz² is −0.69, with z along the axis of Vzz. These counts move charge from anions to cations, so they compare only between sites with like neighbours, and to about 0.03 electron. A positive imbalance makes Vzz more positive, but uneven p orbitals, which aren't counted, often outweigh it.", "The gradient at Au is less sure than the known error says. Those of linear gold(I) were 11 to 38% too small, and those of square-planar gold(III) up to 1.9 mm/s off, most of all where the measured one is near zero."]}, "run_times": {"this_property": ["r²SCAN+rVV10 single point with electric field gradients (12 atoms, 240 k-points): 98 s on 4 vCPUs (Intel Xeon).", "r²SCAN+rVV10 single point (12 atoms, 240 k-points): 18 s on 16 vCPUs (AMD EPYC).", "Together these used 11 vCPU-minutes."]}}